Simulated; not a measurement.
{"formula": "Tm", "space_group": "P6_3/mmc", "property": "a first look at the mean thermal expansion and, from orthorhombic up, each axis's", "method": {"name": "quasi-harmonic phonons in a learned potential, starting from the crystal as relaxed in r²SCAN", "program": "the learned potential PET-OMat", "settings": {"potential": "PET-OMat"}, "run_in": "PET-OMat", "by_quantity": ["bulk modulus: PET-OMat, Reuss's bound at 300 K, on a structure that the potential relaxed and DFT didn't", "Grüneisen parameter: PET-OMat, quasi-harmonic to first order, on a structure that the potential relaxed and DFT didn't, at 300 K", "heat capacity: PET-OMat, quasi-harmonic to first order, at constant pressure, on a structure that the potential relaxed and DFT didn't, at 300 K", "linear thermal expansion: PET-OMat, quasi-harmonic to first order, on a structure that the potential relaxed and DFT didn't, at 300 K; a mean over directions"], "in_general": "The potential, not DFT, relaxes the crystal, whose phonons are calculated with it pulled and pushed. Grüneisen's relation gives the expansion, at the volume of 0 K. A potential's phonons can change erratically with strain. Which axis expands most is often wrong. The potential gives the forces and stresses. Our own scripts relax the crystal and take its compliance and force constants by finite differences, phonopy interpolates those, and the scripts sum over the modes.", "caveats": ["This first-order formula was chosen here over the full quasi-harmonic one because it matched measured expansions better, and this crystal may have been among those compared.", "Our PAW files hold the 4f electrons of Tm in the core, as those of a trivalent ion, so its 4f moments and levels are left out unless a method treats that shell by name."]}, "values": {"mean_linear_thermal_expansion_at_300_K_by_a_learned_potential_in_10⁻⁶/K": 9.5, "mean_linear_thermal_expansion_from_300_to_1000_K_by_a_learned_potential_in_10⁻⁶/K": null, "mean_Grüneisen_parameter_at_300_K_by_a_learned_potential": 0.83, "thermal_pressure_coefficient_at_300_K_by_a_learned_potential_in_MPa/K": 1.12, "Reuss_bulk_modulus_at_300_K_by_a_learned_potential_in_GPa": "38.7 (and 39.5 at 0 K without vibrations)", "heat_capacity_at_constant_pressure_at_300_K_by_a_learned_potential_in_J/(K·mol_of_atoms)": 24.8, "thermal_expansion_along_a_at_300_K_by_a_learned_potential_in_10⁻⁶/K": 2.4, "thermal_expansion_along_b_at_300_K_by_a_learned_potential_in_10⁻⁶/K": 2.4, "thermal_expansion_along_c_at_300_K_by_a_learned_potential_in_10⁻⁶/K": 23.7}, "structure": {"cell": {"a": 3.526, "c": 5.663}, "sites": [["Tm", "2c", "1/3", "2/3", 0.25]], "relaxed_in": "r²SCAN", "starting_structure": "a measured one from the Crystallography Open Database"}, "notes_on_the_results": {"notes": ["Thermal expansion, quasi-harmonic to first order, in the learned potential PET-OMat, which learned PBE. The potential itself relaxed the crystal, to 30.43 Å³ per atom, and every value here is for that structure, which DFT didn't relax. The phonons are on a dense mesh, with the crystal pulled and pushed a little. The axes are those of its cell in P6_3/mmc, with a = 3.56 and c = 5.53 Å. The values along them are very unsure: the length of our pulls alone can part two equivalent directions by 10 × 10⁻⁶/K, as it did when hcp Zr was treated as orthorhombic. It leaves out electrons, spins, defects, melting and other changes of phase, and any anharmonicity beyond the modes' shift with strain. PET-OMat takes no spins as input, and learned mostly from parallel ones.", "At 300 K the mean linear coefficient is 9.5 × 10⁻⁶/K: 2.4 across c and 23.7 along c. The mean coefficient is 8.5 at 100 K, 9.3 at 200 K, 9.5 at 400 K, 9.5 at 500 K and 9.6 at 700 K. By 1000 K its length along an axis has changed by over 1.7%, beyond which this first-order theory isn't trusted. At face value, and if the crystal stays solid, it gives an average of 9.5 from 300 to 1000 K, which isn't counted as a result. The modes and the stiffness are kept as at 0 K, so a real crystal's coefficient usually rises further when hot.", "At 300 K the coefficient is the mean Grüneisen parameter, 0.83, times the heat capacity, 1.34 J/(K cm³), over three times the bulk modulus, 39.4 GPa by Reuss's bound, all at the volume that zero-point motion gives at 0 K. The first two multiply to the thermal pressure coefficient, by which the pressure rises at fixed volume: 1.12 MPa/K.", "The lowest third of the modes, at 52 cm⁻¹ on average, have a Grüneisen parameter of 0.42, and add 1.6 × 10⁻⁶/K to the mean coefficient. For the middle third (78 cm⁻¹) those are 0.84 and 3.2, and for the highest (99 cm⁻¹) 1.24 and 4.7.", "If the cell were held, the thermal pressure would grow by 0.79 across c and 1.84 along c, in MPa/K. The compliances that turn that into strain, at the volume of 0 K, are S₁₁ + S₁₂ = 13.2, S₁₃ = −4.39 and S₃₃ = 16.6 per TPa.", "Zero-point motion changes the static crystal's volume by +0.17%, and warming to 300 K by a further +0.70%. That takes the bulk modulus from the static crystal's 39.5 GPa to 38.7. The heat capacity at 300 K is 24.6 J/(K·mol of atoms) at constant volume, and 24.8 at constant pressure."], "on_the_method": {"caveats": ["The phonons are on a dense mesh, with the crystal pulled and pushed a little. The axes are those of its cell in P6_3/mmc, with a = 3.56 and c = 5.53 Å. The values along them are very unsure: the length of our pulls alone can part two equivalent directions by 10 × 10⁻⁶/K, as it did when hcp Zr was treated as orthorhombic. It leaves out electrons, spins, defects, melting and other changes of phase, and any anharmonicity beyond the modes' shift with strain."]}}, "run_times": {"this_calculation": ["The learned potential PET-OMat, relaxation (2 atoms): 14 s on 4 vCPUs (AMD EPYC).", "The learned potential PET-OMat, relaxation, and quasi-harmonic phonons in supercells (2-atom unit cell): 30 s on 4 vCPUs (AMD EPYC).", "Together these used 2.9 vCPU-minutes."]}}